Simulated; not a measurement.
{"formula": "BaLa2GeN4", "space_group": "Cmcm", "property": "spin–orbit splittings at the band edges", "method": {"name": "r²SCAN with spin–orbit coupling", "program": "dft", "known_error": "In our tests on 11 semiconductors with no atom heavier than tellurium, r²SCAN's split-off energies were typically 5% under the measured ones (in Carrier and Wei, arXiv:cond-mat/0403409), while its gaps are usually too narrow, and its spin splittings have had only one test against measurement (Sakano et al., arXiv:1205.3005)."}, "notes": ["The bands, and so the gap, were made self-consistent with spin–orbit coupling, with no atom moved.", "The crystal has an inversion, which with time reversal keeps every level twofold, so no band's spins are split.", "Coordinates of k are in the reciprocal axes of the conventional cell."], "values": {"r²SCAN_gap_without_the_coupling_eV": 0.75, "r²SCAN_gap_with_the_coupling_eV": 0.69, "valence_top_at": "zone-boundary point k = (0.5, 0.5, 0)", "conduction_bottom_at": "zone-boundary point k = (0, 1, 0)", "valence_spin_splitting_meV": 0, "valence_spin_splitting_coefficient_α_eV_Å": 0, "conduction_spin_splitting_meV": 0, "conduction_spin_splitting_coefficient_α_eV_Å": 0}, "structure": {"cell": {"a": 3.611, "b": 12.745, "c": 12.383}, "sites": [["Ba", "4c", 0, 0.0901, 0.25], ["La", "8f", 0, 0.3695, 0.0412], ["Ge", "4c", 0, 0.8145, 0.25], ["N", "4a", 0, 0, 0], ["N", "4c", 0, 0.4022, 0.25], ["N", "8f", 0, 0.2623, 0.6254]], "relaxed_in": "r²SCAN", "starting_structure": "a calculated one from the Alexandria database"}, "ground_state": {"method": "r²SCAN", "program": "dft", "energy_above_hull_meV_per_atom": 51, "magnetic_order": "none"}, "notes_on_the_results": {"notes": ["Without the coupling, the valence edge at the zone-boundary point k = (0.5, 0.5, 0) has three levels within 130 meV. With it, the second pair of levels there lies 43 meV lower than the first, and the third 241 meV lower. The closest fit to one threefold level has a split-off energy of 195 meV. That doesn't count as a value, since without the coupling another level lies only 48 meV beyond them, and may be among those pairs.", "Without the coupling, the conduction edge isn't a threefold level that lies clear of the other bands, so it gets no split-off energy.", "The remaining notes are on the crystal's structure and ground state.", "At its size, the gap in r²SCAN is typically 20 to 40% too narrow, by our tests, and can be under half the real one."]}, "run_times": {"this_property": ["r²SCAN+SOC single point with band energies (16 atoms, 80 k-points, with a search for the band edges over many further k-points): 47 s on 16 vCPUs (AMD EPYC)."]}}